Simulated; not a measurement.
{"series": "Ions by the loss of Cl from HfClₙ(NH3), in the gas", "what_changes": "the number of Cl ligands, n", "about": "These values are gathered from the members' own records, and the series may have further members that aren't given here. A pair of members is compared in the methods that have both. The methods disagree on it if two put it in opposite orders, each by more than any stated margin, and it's otherwise too close to tell if one is within that margin. Signs are counted likewise. A percentage is null where the mean size is within the margin. Agreement between methods doesn't show that they're right.", "quantities": [{"quantity": "the threshold at 0 K of dissociative attachment, with the electron on what is lost, in eV"}, {"quantity": "the threshold at 0 K of dissociative ionisation, in eV", "methods_and_checks": ["A threshold is the least energy that an electron has to bring for the parts at rest, with no barrier or resonance calculated, and a negative one means that the step gives out energy. Single points in PySCF, in a triple-zeta basis with diffuse functions (quadruple zeta for CCSD(T)), on ωB97X-D3(BJ) structures, with a shared spin–orbit shift and, unless the value is vertical, zero-point energy. A member may never have been made. Each ion has the lowest form that any start reached. Other isomers weren't searched for, and may lie lower. The check that follows covers only the members that are marked as within it. On 16 measured thresholds of dissociative ionisation (of halomethanes, three hydrides and three carbonyls), ωB97M-V is off by a mean of 0.25 eV (2.1%), which passes the limit of 3% that was set beforehand, as do its trends."], "members": [{"member": "e⁻ + HfCl(NH3) → Hf(NH3)⁺ + Cl + 2 e⁻", "note": "In the reference determinant of CCSD(T), Hf(NH3)⁺ is a mixture of spins (⟨S²⟩ is 1.07, against 0.75 for a pure doublet), which makes CCSD(T) and B2GP-PLYP-D3(BJ) less sure.", "ωB97M-V": 10.81, "PBE0-D3(BJ)": 10.83, "r²SCAN-D4": 10.87, "B2GP-PLYP-D3(BJ)": 10.94, "CCSD(T)": 10.89}, {"member": "e⁻ + HfCl2(NH3) → HfCl(NH3)⁺ + Cl + 2 e⁻", "note": "In ωB97M-V, HfCl2(NH3) is a mixture of spins (⟨S²⟩ is 0.24, against 0.00 for a pure singlet), and no energy is corrected for that. In ωB97M-V, HfCl(NH3)⁺ is a mixture of spins (⟨S²⟩ is 0.30, against 0.00 for a pure singlet), and no energy is corrected for that.", "ωB97M-V": 10.76, "PBE0-D3(BJ)": 10.79, "r²SCAN-D4": 10.9, "B2GP-PLYP-D3(BJ)": 10.77, "CCSD(T)": 10.78}, {"member": "e⁻ + HfCl3(NH3) → HfCl2(NH3)⁺ + Cl + 2 e⁻", "ωB97M-V": 11.15, "PBE0-D3(BJ)": 11.08, "r²SCAN-D4": 11.16, "B2GP-PLYP-D3(BJ)": 11.11, "CCSD(T)": 11.13}, {"member": "e⁻ + HfCl4(NH3) → HfCl3(NH3)⁺ + Cl + 2 e⁻", "ωB97M-V": 11.04, "PBE0-D3(BJ)": 10.95, "r²SCAN-D4": 11.02, "B2GP-PLYP-D3(BJ)": 11.03, "CCSD(T)": 11.04}], "agreement": {"margin": 0.05, "all methods": {"on_each_member's_sign": {"agree": 4, "disagree": 0}, "on_each_pair's_order": {"agree": 5, "disagree": 0, "too_close_to_tell": 1}}, "PBE0-D3(BJ) against ωB97M-V": {"on_each_member's_sign": {"agree": 4, "disagree": 0}, "on_each_pair's_order": {"agree": 5, "disagree": 0, "too_close_to_tell": 1}, "mean_difference": -0.0275, "mean_absolute_difference_as_percent_of_the_mean_size": 0.5, "mean_absolute_difference_in_changes_between_members_as_percent_of_their_mean_size": 32.1}, "r²SCAN-D4 against ωB97M-V": {"on_each_member's_sign": {"agree": 4, "disagree": 0}, "on_each_pair's_order": {"agree": 5, "disagree": 0, "too_close_to_tell": 1}, "mean_difference": 0.0475, "mean_absolute_difference_as_percent_of_the_mean_size": 0.5, "mean_absolute_difference_in_changes_between_members_as_percent_of_their_mean_size": 37.9}, "B2GP-PLYP-D3(BJ) against ωB97M-V": {"on_each_member's_sign": {"agree": 4, "disagree": 0}, "on_each_pair's_order": {"agree": 5, "disagree": 0, "too_close_to_tell": 1}, "mean_difference": 0.0225, "mean_absolute_difference_as_percent_of_the_mean_size": 0.4, "mean_absolute_difference_in_changes_between_members_as_percent_of_their_mean_size": 37.9}, "CCSD(T) against ωB97M-V": {"on_each_member's_sign": {"agree": 4, "disagree": 0}, "on_each_pair's_order": {"agree": 5, "disagree": 0, "too_close_to_tell": 1}, "mean_difference": 0.02, "mean_absolute_difference_as_percent_of_the_mean_size": 0.3, "mean_absolute_difference_in_changes_between_members_as_percent_of_their_mean_size": 22.9}}}, {"quantity": "the threshold at 0 K of dissociative attachment, with the electron on what remains, in eV"}]}